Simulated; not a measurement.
{"formula": "BaCaAs2", "space_group": "P-62m", "property": "Bader charges", "method": {"name": "r²SCAN+rVV10, with Bader's analysis of the density", "program": "our DFT code", "known_error": "In our tests on over 100 crystals, our DFT code's and VASP's mean charges of an element differed by 0.01 e in the median, and by about 0.3 e at most, in perchlorates, where our DFT code's match a calculation with all the electrons."}, "notes": ["A Bader charge is not an oxidation state: in a salt it's usually smaller, and in an alloy it also counts how the atoms share the space.", "Our own script averages the atoms' charges, and gives any maximum of the density on a bond between two like atoms of a non-metal or metalloid to those atoms."], "caution": "The crystal's structure or ground state is in some doubt; see the notes after the results.", "structure": {"cell": {"a": 8.212, "c": 6.367}, "sites": [["Ba", "3f", 0.3598, 0, 0], ["Ca", "3g", 0.6858, 0, 0.5], ["As", "2e", 0, 0, 0.2081], ["As", "4h", "1/3", "2/3", 0.3069]], "relaxed_in": "r²SCAN+rVV10", "starting_structure": "a calculated one from the Open Quantum Materials Database"}, "values": {"mean_charges_e": {"Ba": 1.29, "Ca": 1.43, "As": -1.36}, "mean_basin_volumes_Å3": {"Ba": 28.7, "Ca": 16.1, "As": 39.6}}, "ground_state": {"method": "r²SCAN+rVV10", "program": "our DFT code", "energy_above_hull_meV_per_atom": 36, "magnetic_order": "none"}, "notes_on_the_results": {"notes": ["The remaining notes are on the crystal's structure and ground state.", "Another structure of this formula, one from OQMD in space group P-6m2, lies 34 meV per atom below the crystal.", "In r²SCAN+rVV10, a gap as narrow as this crystal's is often half the real one, or less."]}, "run_times": {"this_property": ["Our DFT code, r²SCAN+rVV10 single point with Bader charges (12 atoms, 150 k-points): 39 s on 4 vCPUs (AMD EPYC)."]}}